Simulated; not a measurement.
{"property": "hyperfine couplings of a paramagnetic defect, as ESR and ENDOR would see them", "host": "silicon", "formula": "Si", "defect": "an interstitial Ge", "symbol": "Ge_i", "charge": 1, "spin_S": "1/2", "method": "Every coupling is calculated by DFT, and not measured, in the plane-wave PAW program VASP 6.6.1 (a patched build), with the tensors as in Szász, Hornos, Marsman and Gali (Phys. Rev. B 88, 075202). Each is under its method's name: the screened hybrid HSE06; DD-PBE0, an unscreened hybrid with a share of 1/ε∞ = 0.089 of exact exchange (with ε∞ from HSE06 in our DFT code); the meta-GGA r²SCAN; or the GGA PBEsol. With less exact exchange a trapped carrier tends to spread further. The cell has 216 sites, on r²SCAN's lattice from our DFT code, with the Γ point alone, a cutoff of 280 eV and the PAW files Ge_GW and Si_GW. The starting structure and the spin came from an earlier search over sites, shapes and spins, in r²SCAN and HSE06 in our DFT code. HSE06 relaxed it at that spin, aiming at forces under 0.05 eV/Å. Each method was then made self-consistent at that one structure and spin, from HSE06's orbitals. To show the one k-point's error, which is probably smaller in the hybrids, PBEsol was also run on a 2×2×2 Monkhorst–Pack mesh. It leaves out the frozen core's polarisation at Ge and Si. No quadrupole coupling is given for Ge, as the field gradient there depends too much on the PAW file or on spin–orbit coupling. The calculation is scalar-relativistic, with no spin–orbit coupling, and so has no g shift and no orbital term. It has no vibrations either. Nuclear spins, moments and abundances are from EasySpin's table, after Stone (IAEA INDC(NDS)-0658 and 0650).", "lab_check": "For nuclei other than transition-metal guests' own, the method passed its check against 73 measured couplings of 45 centres: HSE06's median error in a coupling's size was 7%, with 65 within 30%. DD-PBE0's was 7%, r²SCAN's 10% and PBEsol's 19%. HSE06's median error in 16 measured quadrupole couplings' sizes was 8%, and 58 of 71 centres had the point group of their source's model. Signs weren't checked, and many of the measured values were read from abstracts or from others' tables. Another 8 measured centres have no finished calculation.", "known_error": "In tests in HSE06 on a few centres, the largest coupling of the atom with the most spin changed by up to 7% in a cell twice as large (5 centres, in SiC, AlN, Si₃N₄ and HfO₂), by up to 3% with a higher cutoff and finer grids (9 centres), and by under 1% when relaxed further (10). In the first two of those tests, weaker couplings changed by up to 11% and 6%. All of those were at the Γ point. For five more centres in smaller cells of InGaZnO₄, In₂O₃ and ZnO, three of them at a mean-value point, the higher cutoff and finer grids changed none by over 4%. In narrower gaps the spin reaches further, and the errors are larger: for Se⁺ in Si, in PBEsol, 512 sites on a mesh changed the nearest Si's coupling by about 20%, and a weaker one by over a factor of two. Each PAW file was tested on a few small radicals or free ions, against all-electron X2C in PySCF in the same functional, with the coupling's operator by our own code. Each isotope below has VASP's error in a for the worst test with s-like spin, and for the worst with pure p or d spin, whose a comes from polarisation alone, where there was such a test. Those errors are percentages of the all-electron HSE06 value, and a positive one lies on the side away from zero. With p or d spin, much of r²SCAN's and PBEsol's difference from HSE06 in a is this error in the core's treatment, so b and the atoms' spins compare the functionals more fairly. The field gradients weren't tested in that way. Quadrupole couplings of B, Zn, Ga, Ge and In may be somewhat off. Searching 47 defects again, with three times the random moves, found a state that was over 0.1 eV lower at 5 of their 154 stable charges (3%), all in oxides.", "definitions": "Couplings are for H = S·A·I, with the state's whole spin S, and include the sign of the isotope's magnetic moment. The isotropic part a is the contact term. The axial part b is half of the dipolar principal value of largest size, so an axial tensor has a + 2b along its axis and a − b across it. At g = 2, 28.0 MHz splits a line by 1 mT. Vzz is the electric field gradient's principal value of largest size, and η is |Vxx − Vyy|/|Vzz|. In the methods other than HSE06, b and Vzz are from the principal values whose axes lie nearest to HSE06's. An atom's spin is the net spin, in electrons, of all the space that is nearer to it than to any other atom, so a vacancy's is shared among its neighbours. The parts by angular momentum are those within its PAW sphere, which misses much of a diffuse orbital and can take in some of a neighbour's. Places are in Å from the defect's middle. They and the axes are in the Cartesian frame of the primitive cell below. A small v is a vacancy.", "notes": ["In the search this charge was never the lowest, at any Fermi level in the gap, so it would be seen only out of equilibrium, as after light or irradiation.", "In HSE06 14% of the net spin lies on the half of the cell's atoms that are furthest from the defect and from its main spins, so its couplings probably depend on the cell's size."], "structure_in_HSE06": {"in_words": "One Ge lies between the sites, with 10 Si at 2.46 to 2.99 Å.", "atoms_as_element_x_y_z_spin": ["Ge 0.00 0.00 0.00 0.19", "Si 1.28 -1.25 1.70 0.04", "Si -1.70 -1.25 -1.28 0.04", "Si 1.26 1.70 -1.27 0.04", "Si -0.18 -2.58 0.18 0.03", "Si 2.60 0.20 0.18 0.03", "Si -0.18 0.20 -2.60 0.03", "Si -1.56 1.58 1.56 0.02", "Si -0.17 0.20 2.96 0.02", "Si -2.96 0.20 0.17 0.02", "Si -0.18 2.98 0.18 0.02"]}, "spin_on_all_atoms_by_element": {"HSE06": {"Ge": 0.19, "Si": 0.81}, "DD-PBE0": {"Ge": 0.15, "Si": 0.85}, "r²SCAN": {"Ge": 0.17, "Si": 0.83}, "PBEsol": {"Ge": 0.11, "Si": 0.89}, "PBEsol on the mesh": {"Ge": 0.13, "Si": 0.87}}, "isotopes": {"⁷³Ge": {"I": "9/2", "γ/2π_MHz/T": -1.49, "Q_barn": -0.19, "natural_abundance_percent": 7.73, "tests_on_radicals": {"with s-like spin": {"all_electron_a_in_HSE06_MHz": -209, "VASP's_error_percent": {"HSE06": 1, "r²SCAN": -2, "PBEsol": 1}}, "with pure p spin": {"all_electron_a_in_HSE06_MHz": -60.2, "VASP's_error_percent": {"HSE06": -3, "r²SCAN": -14, "PBEsol": 0}}, "VASP's_error_in_b_in_HSE06_percent": 1}}, "²⁹Si": {"I": "1/2", "γ/2π_MHz/T": -8.465, "natural_abundance_percent": 4.6832, "tests_on_radicals": {"with s-like spin": {"all_electron_a_in_HSE06_MHz": -416, "VASP's_error_percent": {"HSE06": 1, "r²SCAN": -5, "PBEsol": 2}}, "with pure p spin": {"all_electron_a_in_HSE06_MHz": -145, "VASP's_error_percent": {"HSE06": 3, "r²SCAN": -15, "PBEsol": 8}}, "VASP's_error_in_b_in_HSE06_percent": -1}}}, "about_the_shells": "No symmetry was imposed on the runs. The approximate point group has those of the crystal's operations that keep the nearby atoms within 0.07 Å (0.2 Å in a flexible network, if its bonds match), and the main spins and their couplings within 15%, in HSE06 or on a mesh if one was run. Spins and tensors are averaged over it, since the supercell and its k-point often have less symmetry than the defect. Where they split like nuclei by more than that, the group found is too low. A shell is the nuclei of one element that lie about as far from the defect's middle and whose principal values match within about 5% of the largest, by symmetry or by chance. Its values are their mean, and its place, neighbours and axis are those of one of them. Only the defect's own atoms, those with the most spin and the most strongly coupled are given, and none that lies nearly as close to the defect's image in the next cell. The values are for one frozen structure, whose spin can be gathered on fewer atoms than ESR finds. A real centre that hops or tunnels between like distortions shows their average, and one on another of the host's sites may differ.", "approximate_point_group": "C3v", "shells": [{"nucleus": "⁷³Ge", "count": 1, "role": "the defect's own and the one with the most spin in HSE06", "place_Å": "0.00 0.00 0.00", "neighbours": "7 Si at 2.46 to 2.71 Å", "spin_on_each_atom": {"HSE06": 0.186, "DD-PBE0": 0.152, "r²SCAN": 0.168, "PBEsol": 0.112, "PBEsol on the mesh": 0.128}, "spin_in_its_sphere_in_HSE06": {"s": 0.004, "p": 0.097, "d": 0.005}, "isotropic_a_MHz": {"HSE06": -4.5, "DD-PBE0": -2.41, "r²SCAN": -4.31, "PBEsol": -3.27, "PBEsol on the mesh": -4.73}, "axial_b_MHz": {"HSE06": -10.8, "DD-PBE0": -8.65, "r²SCAN": -10.0, "PBEsol": -6.21, "PBEsol on the mesh": -7.4}, "principal_values_in_HSE06_MHz": [-26.1, 6.31, 6.31], "axis_of_b_in_HSE06": "0.58 -0.58 -0.58"}, {"nucleus": "²⁹Si", "count": 1, "place_Å": "-1.56 1.58 1.56", "from_the_nearest_atom_with_the_most_spin_Å": 2.71, "neighbours": "4 Si at 2.38 to 2.40 Å and 1 Ge at 2.71 Å", "spin_on_each_atom": {"HSE06": 0.023, "DD-PBE0": 0.021, "r²SCAN": 0.022, "PBEsol": 0.019, "PBEsol on the mesh": 0.022}, "spin_in_its_sphere_in_HSE06": {"s": 0.013, "p": -0.001, "d": 0.003}, "isotropic_a_MHz": {"HSE06": -126, "DD-PBE0": -123, "r²SCAN": -127, "PBEsol": -116, "PBEsol on the mesh": -111}, "axial_b_MHz": {"HSE06": 1.05, "DD-PBE0": 0.61, "r²SCAN": 1.34, "PBEsol": 0.18, "PBEsol on the mesh": 0.35}, "principal_values_in_HSE06_MHz": [-128, -128, -124], "axis_of_b_in_HSE06": "0.58 -0.58 -0.58"}, {"nucleus": "²⁹Si", "count": 3, "place_Å": "3.92 1.59 1.57", "from_the_nearest_atom_with_the_most_spin_Å": 4.51, "neighbours": "4 Si at 2.35 to 2.36 Å", "spin_on_each_atom": {"HSE06": 0.019, "DD-PBE0": 0.017, "r²SCAN": 0.019, "PBEsol": 0.015, "PBEsol on the mesh": 0.016}, "spin_in_its_sphere_in_HSE06": {"s": 0.006, "p": 0.005}, "isotropic_a_MHz": {"HSE06": -60.5, "DD-PBE0": -59.2, "r²SCAN": -60.2, "PBEsol": -56.9, "PBEsol on the mesh": -48.2}, "axial_b_MHz": {"HSE06": -1.47, "DD-PBE0": -1.2, "r²SCAN": -1.25, "PBEsol": -0.88, "PBEsol on the mesh": -1.08}, "principal_values_in_HSE06_MHz": [-63.4, -59.1, -58.9], "axis_of_b_in_HSE06": "0.62 0.56 0.56"}, {"nucleus": "²⁹Si", "count": 3, "place_Å": "-1.70 -1.25 -1.28", "from_the_nearest_atom_with_the_most_spin_Å": 2.46, "neighbours": "4 Si at 2.34 to 2.49 Å and 1 Ge at 2.46 Å", "spin_on_each_atom": {"HSE06": 0.039, "DD-PBE0": 0.035, "r²SCAN": 0.036, "PBEsol": 0.03, "PBEsol on the mesh": 0.034}, "spin_in_its_sphere_in_HSE06": {"s": 0.004, "p": 0.008, "d": 0.003}, "isotropic_a_MHz": {"HSE06": -32.4, "DD-PBE0": -29.1, "r²SCAN": -32.4, "PBEsol": -25.8, "PBEsol on the mesh": -25.8}, "axial_b_MHz": {"HSE06": -2.61, "DD-PBE0": -2.26, "r²SCAN": -2.26, "PBEsol": -1.86, "PBEsol on the mesh": -2.07}, "principal_values_in_HSE06_MHz": [-37.6, -30.1, -29.5], "axis_of_b_in_HSE06": "0.97 -0.19 -0.19"}, {"nucleus": "²⁹Si", "count": 1, "caution": "Some of these results are doubtful; see the notes after them.", "place_Å": "-2.93 2.96 2.93", "from_the_nearest_atom_with_the_most_spin_Å": 5.09, "neighbours": "4 Si at 2.35 to 2.38 Å", "spin_on_each_atom": {"HSE06": 0.032, "DD-PBE0": 0.028, "r²SCAN": 0.033, "PBEsol": 0.023, "PBEsol on the mesh": 0.025}, "spin_in_its_sphere_in_HSE06": {"s": 0.003, "p": 0.011}, "isotropic_a_MHz": {"HSE06": -24.9, "DD-PBE0": -17.9, "r²SCAN": -24.4, "PBEsol": -10.9, "PBEsol on the mesh": -23.3}, "axial_b_MHz": {"HSE06": -3.43, "DD-PBE0": -3.01, "r²SCAN": -3.53, "PBEsol": -2.33, "PBEsol on the mesh": -2.53}, "principal_values_in_HSE06_MHz": [-31.8, -21.5, -21.5], "axis_of_b_in_HSE06": "0.58 -0.58 -0.58", "notes_on_the_results": {"caution": ["Between the one k-point and the mesh, PBEsol differs by over a third in this shell's largest hyperfine coupling, so every method is rough there."]}}, {"nucleus": "²⁹Si", "count": 3, "place_Å": "3.93 -3.91 1.54", "from_the_nearest_atom_with_the_most_spin_Å": 5.76, "neighbours": "4 Si at 2.35 to 2.36 Å", "spin_on_each_atom": {"HSE06": 0.004, "DD-PBE0": 0.004, "r²SCAN": 0.004, "PBEsol": 0.005, "PBEsol on the mesh": 0.005}, "spin_in_its_sphere_in_HSE06": {"s": 0.003}, "isotropic_a_MHz": {"PBEsol": -31.1, "PBEsol on the mesh": -23.2}, "axial_b_MHz": {"HSE06": -0.12, "DD-PBE0": -0.14, "r²SCAN": -0.14, "PBEsol": -0.15, "PBEsol on the mesh": -0.12}, "principal_values_in_HSE06_MHz": [-25.9, -25.6, -25.5], "axis_of_b_in_HSE06": "0.70 -0.70 -0.13"}, {"nucleus": "²⁹Si", "count": 3, "place_Å": "-0.17 0.20 2.96", "from_the_nearest_atom_with_the_most_spin_Å": 2.97, "neighbours": "4 Si at 2.35 to 2.41 Å", "spin_on_each_atom": {"HSE06": 0.017, "DD-PBE0": 0.017, "r²SCAN": 0.015, "PBEsol": 0.017, "PBEsol on the mesh": 0.017}, "spin_in_its_sphere_in_HSE06": {"s": 0.002, "d": 0.003}, "isotropic_a_MHz": {"PBEsol": -9.48, "PBEsol on the mesh": -14.0}, "axial_b_MHz": {"HSE06": -1.0, "DD-PBE0": -0.96, "r²SCAN": -1.08, "PBEsol": -0.88, "PBEsol on the mesh": -0.72}, "principal_values_in_HSE06_MHz": [-16.7, -13.8, -13.6], "axis_of_b_in_HSE06": "0.70 -0.70 -0.18"}, {"nucleus": "²⁹Si", "count": 1, "place_Å": "3.90 -3.88 -3.90", "from_the_nearest_atom_with_the_most_spin_Å": 6.75, "neighbours": "4 Si at 2.36 Å", "spin_on_each_atom": {"HSE06": 0.005, "DD-PBE0": 0.005, "r²SCAN": 0.005, "PBEsol": 0.005, "PBEsol on the mesh": 0.005}, "spin_in_its_sphere_in_HSE06": {"s": 0.001, "p": 0.001}, "isotropic_a_MHz": {"HSE06": -11.9, "DD-PBE0": -13.4, "r²SCAN": -12.7, "PBEsol": -15.7, "PBEsol on the mesh": -13.1}, "axial_b_MHz": {"HSE06": -0.38, "DD-PBE0": -0.37, "r²SCAN": -0.4, "PBEsol": -0.34, "PBEsol on the mesh": -0.3}, "principal_values_in_HSE06_MHz": [-12.7, -11.5, -11.5], "axis_of_b_in_HSE06": "0.58 -0.58 -0.58"}], "agreement_between_methods": {"about": "Each is against HSE06. The overlap is 1 − Σ|s − s′|/Σ(|s| + |s′|) over all atoms, and is 1 where their spins are the same. The counts and the mean are over the shells above that have a principal value of 5 MHz or more in HSE06, and the mean is of the changes' sizes, in the principal value whose axis lies nearest to that of HSE06's largest.", "DD-PBE0": {"overlap_of_the_atoms'_spins": 0.94, "shells_with_the_same_sign_of_a": "8 of 8", "same_strongest_shell": true, "mean_change_in_the_largest_principal_value_percent": 12}, "r²SCAN": {"overlap_of_the_atoms'_spins": 0.96, "shells_with_the_same_sign_of_a": "8 of 8", "same_strongest_shell": true, "mean_change_in_the_largest_principal_value_percent": 5}, "PBEsol": {"overlap_of_the_atoms'_spins": 0.86, "shells_with_the_same_sign_of_a": "8 of 8", "same_strongest_shell": true, "mean_change_in_the_largest_principal_value_percent": 26}}, "host_crystal": {"space_group": "Fd-3m", "primitive_cell_Å": ["0.0000 2.7221 -2.7221", "-2.7221 -2.7221 0.0000", "0.0000 2.7221 2.7221"], "supercell_matrix": [[-3, -6, -3], [-3, 0, 3], [-3, 0, -3]], "nearest_image_Å": 16.3}, "run_times": ["a rough start in PBEsol or PBEsol+U, an HSE06 relaxation, and the couplings in HSE06 and then in the three other methods, and in PBEsol on a mesh, in VASP (217 atoms): 7,982 s on 32 vCPUs (AMD EPYC)."]}